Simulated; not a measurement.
{"formula": "FePdPtAu", "space_group": "P4mm", "property": "orbital make-up of the electronic states", "method": {"name": "r²SCAN, with Löwdin's projections of the states", "program": "our DFT code", "known_error": "In our tests on 61 crystals, our DFT code and VASP agreed within 0.05 eV on a centre and 1 point on a share nine times in ten, but another choice of orbitals often changes a share by 10 to 60% of itself, and typically moves a centre by 0.1 eV, or by 0.3 for an early metal's d and 0.7 for a metal's p."}, "notes": ["Our DFT code projects the states on free atoms' orbitals, made orthogonal by Löwdin's method, and our own script averages over energy, so counts and shares are approximate.", "A shell's centre is the mean energy of the middle 80% of its filled states, over all its element's atoms, and its marks are the means around their 10% and 90% points. Its count includes its share of the bonds, so a formally empty shell has one too.", "Energies are from the Fermi level, and states are counted down to −12 eV. A shell may have gaps between its marks, so its centre is a mean and needn't be a level. Weight in a distant band can pull a mark far out, and the centre too.", "Densities of states are of both spins, and are converged to about 5%, except beside narrow peaks and in dips. Those at the Fermi level are averaged over about 0.1 eV, so beside a steep edge they take in its tail.", "The rest of the states lies in shells that aren't named, such as most elements' outer s, or in no orbital, as between the atoms. Most metals' empty p shells aren't projected on, so their neighbours' counts and shares take in part of that weight.", "These states are calculated without spin–orbit coupling, which would split Au 5d and Pt 5d.", "The remaining notes are on the crystal's structure and ground state.", "r²SCAN puts the magnetic metals Cr, Fe and Co too low in energy beside many of their compounds, so one that has been made can seem unstable, most of all where that element is among its competing phases.", "r²SCAN can give a metal moments that are too large, or that the real one lacks, and can choose the wrong order."], "structure": {"cell": {"a": 2.878, "c": 7.334}, "sites": [["Fe", "1a", 0, 0, 0], ["Pd", "1b", 0.5, 0.5, 0.2243], ["Pt", "1b", 0.5, 0.5, 0.7809], ["Au", "1a", 0, 0, 0.4984]], "relaxed_in": "r²SCAN", "starting_structure": "a calculated one from the Alexandria database"}, "values": {"filled_shells": {"Fe 3d": {"electrons_per_atom": 6.4, "centre_eV": -3.92, "lower_mark_eV": -5.8, "upper_mark_eV": -1.2}, "Pd 4d": {"electrons_per_atom": 9.4, "centre_eV": -2.95, "lower_mark_eV": -5.2, "upper_mark_eV": -1.2}, "Pt 5d": {"electrons_per_atom": 9.1, "centre_eV": -3.36, "lower_mark_eV": -5.9, "upper_mark_eV": -1.2}, "Au 5d": {"electrons_per_atom": 9.7, "centre_eV": -4.09, "lower_mark_eV": -6.0, "upper_mark_eV": -1.7}}, "states_at_the_fermi_level_per_eV_per_atom": 0.46, "mean_states_per_eV_per_atom_in_ranges_from_the_fermi_level": {"−1.5 to 0 eV": 0.87, "−0.3 to 0 eV": 0.51, "0 to 0.3 eV": 0.39, "0 to 1.5 eV": 0.69}, "shares_at_the_fermi_level_percent": {"Fe 3d": 33, "Pt 5d": 19, "Pd 4d": 14, "Au 5d": 8, "the rest": 26}, "states_at_the_fermi_level_per_eV_per_atom_of_its_element": {"Fe 3d": 0.6, "Pd 4d": 0.26, "Pt 5d": 0.35, "Au 5d": 0.14}}, "ground_state": {"method": "r²SCAN", "program": "our DFT code", "energy_above_hull_meV_per_atom": 43, "magnetic_order": "ferromagnetic"}, "notes_on_the_results": {"notes": ["Within 1.5 eV of the Fermi level the density of states, per eV and atom and averaged over about 0.1 eV, is highest (1.62) at the lower end of that range. Within 1.5 eV of the Fermi level it is lowest (0.38) at +0.20 eV."]}, "run_times": {"this_property": ["Our DFT code, r²SCAN single point with density of states (4 atoms, 720 k-points, 4,761-point k-mesh for the density of states, spin-polarised): 85 s on 4 vCPUs (AMD EPYC)."]}}